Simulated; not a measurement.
{"formula": "Ba2YTe3", "space_group": "C2/m", "property": "Bader charges", "method": {"name": "r²SCAN+rVV10, with Bader's analysis of the density", "program": "our DFT code", "known_error": "In our tests on over 100 crystals, our DFT code's and VASP's mean charges of an element differed by 0.01 e in the median, and by about 0.3 e at most, in perchlorates, where our DFT code's match a calculation with all the electrons."}, "notes": ["A Bader charge is not an oxidation state: in a salt it's usually smaller, and in an alloy it also counts how the atoms share the space.", "Our own script averages the atoms' charges, and gives any maximum of the density on a bond between two like atoms of a non-metal or metalloid to those atoms.", "Electrons between the atoms, as in an electride, count as an atom's unless the density has a maximum there.", "The values leave out spin–orbit coupling."], "values": {"mean_charges_e": {"Ba": 1.3, "Y": 1.8, "Te": -1.46}, "mean_basin_volumes_Å3": {"Ba": 29.3, "Y": 17.9, "Te": 49.0}}, "structure": {"cell": {"a": 8.134, "b": 14.076, "c": 8.263, "beta": 109.23}, "sites": [["Ba", "2a", 0, 0, 0], ["Ba", "2d", 0, 0.5, 0.5], ["Ba", "4g", 0, 0.3414, 0], ["Y", "4h", 0, 0.1685, 0.5], ["Te", "4i", 0.2177, 0, 0.7192], ["Te", "8j", 0.2461, 0.1776, 0.2727]], "relaxed_in": "r²SCAN+rVV10", "starting_structure": "a calculated one from the Alexandria database"}, "ground_state": {"method": "r²SCAN+rVV10", "program": "our DFT code", "energy_above_hull_meV_per_atom": 42, "magnetic_order": "none"}, "run_times": {"this_property": ["Our DFT code, r²SCAN+rVV10 single point with Bader charges (12 atoms, 6×6×6 k-mesh): 26 s on 16 vCPUs (AMD EPYC)."]}}